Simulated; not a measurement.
{"formula": "CaWO4", "space_group": "I4_1/a", "property": "the electronic and static permittivities, Born charges and optical vibrations at Γ", "method": {"name": "the dielectric response, starting from the crystal as relaxed in r²SCAN+D4", "program": "our DFT code", "run_in": "r²SCAN+D4", "as_run": ["Our DFT code calculated the response to a field by perturbation theory in r²SCAN, and the vibrations at Γ from displacements in r²SCAN+D4, for the relaxed crystal."], "by_quantity": ["birefringence: r²SCAN, of the electrons alone, at long wavelengths; in size", "electronic permittivity: r²SCAN", "refractive index: r²SCAN, of the electrons alone, at long wavelengths"], "in_general": "Perturbation theory gives the electronic permittivity and, except in most magnets, the Born charges. Where it can't take the ground state's functional, another stands in. Harmonic vibrations give the ions' part. Against measurements, r²SCAN's electronic permittivity was typically 5% off (HSE06's 2%), at worst 31% high or 66% low, and the top frequency 3%. Across 120 crystals, r²SCAN's static permittivity was typically 4% off below 20, and 21% above. Our DFT code gives the electrons' response and force constants. A repeat uses VASP. Our own scripts take slopes where runs give only forces or Berry phases, impose symmetry and sum rules, find the modes, and apply Gonze and Lee's formulas."}, "notes": ["Our DFT code calculated the response to a field by perturbation theory in r²SCAN, and the vibrations at Γ from displacements in r²SCAN+D4, for the relaxed crystal."], "values": {"electronic_permittivity": "3.6 (in r²SCAN)", "static_permittivity": 10.3, "refractive_index": "1.899 (in r²SCAN)", "birefringence": "0.011 (in r²SCAN)", "lowest_optical_vibration_at_Γ_in_cm⁻¹": 86, "highest_vibration_at_Γ_without_the_longitudinal_shift_in_cm⁻¹": 926, "highest_vibration_at_Γ_with_the_longitudinal_shift_in_cm⁻¹": 926}, "structure": {"origin_choice": 2, "cell": {"a": 5.242, "c": 11.334}, "sites": [["Ca", "4a", 0, 0.25, 0.125], ["W", "4b", 0, 0.25, 0.625], ["O", "16f", 0.153, 0.0082, 0.7109]], "relaxed_in": "r²SCAN+D4", "starting_structure": "a measured one from the Crystallography Open Database"}, "notes_on_the_results": {"notes": ["Electronic permittivity ε∞, with the ions held: 3.59 in the plane of a and b and 3.63 along c, with a mean of 3.60. Well below the gap and above the vibrations, the mean gives a refractive index of 1.899, and the birefringence is 0.011, with the higher index for a field along c.", "Born charges in e, as means over directions: Ca +2.81, W +4.59, O −1.85 (principal values −3.21, −1.24 and −1.11).", "Static permittivity, with the ions free and the cell held: 10.8 in the plane of a and b and 9.24 along c, with a mean of 10.3. Of the 6.70 that the ions add to the mean, 2.72 comes from the vibration at 201 cm⁻¹ (kinetic energy 83% Ca and 11% W), 1.38 from that at 240 cm⁻¹ (74% O and 24% Ca) and 0.74 from that at 145 cm⁻¹ (95% O). The polar vibrations' mean frequency, weighted by what each adds and taken over inverse squares, is 219 cm⁻¹.", "Optical vibrations at Γ, without the longitudinal shift, run from 86 to 926 cm⁻¹, and number 33. The lowest one's kinetic energy is 84% W and 14% O, and the highest one's 100% O. With the field that a long polar wave brings, the polar vibrations reach 904 cm⁻¹ at most, so the highest frequency is still the 926 of one that isn't polar."]}, "run_times": {"this_calculation": ["Our DFT code, r²SCAN+D4 finite-difference Γ-point phonons with their ground state (12 atoms, 75 k-points): 74 s on 16 vCPUs (Intel Xeon).", "Our DFT code, r²SCAN DFPT permittivity and Born charges with their ground state (12 atoms, 75 k-points): 37 s on 16 vCPUs (Intel Xeon).", "Together these used 30 vCPU-minutes."]}}